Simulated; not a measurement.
{"formula": "LuFeO3", "space_group": "P6_3cm", "property": "effective masses", "method": {"name": "r²SCAN+U without spin–orbit coupling or phonons, as the bare bands' conductivity masses, averaged over each edge's carriers at 300 K", "program": "The DFT code and BoltzTraP2 26.3.1"}, "notes": ["A carrier's mass is the harmonic mean over directions.", "The distance to the next band is the least at one k-point, among the states within 0.1 eV of the edge.", "The masses are averaged over magnetic domains.", "r²SCAN puts lutetium's filled 4f level too high, so it may form the valence top here or mix into it, where a real crystal's doesn't.", "The moments are held in their order, which a real crystal may have lost at 300 K. Another order, even of nearly the same energy, can halve or double a heavy mass.", "Values are capped at 50 mₑ. A heavier mass is only rough, and the interpolation's noise can make it far too light.", "These masses can depend strongly on the U, and with the same U two codes differed by a quarter in one of our tests. Real carriers in such a crystal may hop as small polarons, which are left out.", "The remaining notes are on the crystal's structure and ground state.", "In our tests on oxides, the gap in r²SCAN with a U missed measured ones by 0.5 eV on average, and was about as often too wide as too narrow.", "r²SCAN+U can choose the wrong magnetic order, or give one to a crystal that really has none."], "caution": "Some of these results are doubtful; see the notes after them.", "structure": {"cell": {"a": 5.966, "c": 11.722}, "sites": [["Lu", "2a", 0, 0, 0], ["Lu", "4b", "1/3", "2/3", 0.0439], ["Fe", "6c", 0.334, 0, 0.2759], ["O", "2a", 0, 0, 0.3003], ["O", "4b", "1/3", "2/3", 0.2555], ["O", "6c", 0.3044, 0, 0.1105], ["O", "6c", 0.3621, 0, 0.4397]], "relaxed_in": "r²SCAN+U (U = 2.5 eV on Fe)", "starting_structure": "a calculated one from the Materials Project"}, "values": {"electron_mass_mₑ": 6.8, "electron_masses_by_direction_mₑ": {"in the ab plane": 4.5, "along c": "over 50"}, "electron_density_of_states_mass_mₑ": 17, "effective_density_of_conduction_states_at_300_K_per_cm3": 1.8e+21, "distance_to_the_next_conduction_band_of_its_spin_eV": 0.0, "hole_mass_mₑ": 3.4, "hole_masses_by_direction_mₑ": {"in the ab plane": 5.2, "along c": 2.0}, "hole_density_of_states_mass_mₑ": 7.4, "effective_density_of_valence_states_at_300_K_per_cm3": 5.1e+20, "distance_to_the_next_valence_band_of_its_spin_eV": 0.0}, "ground_state": {"method": "r²SCAN+U", "program": "dft", "energy_above_hull_meV_per_atom": 0, "magnetic_order": "antiferromagnetic"}, "notes_on_the_results": {"notes": ["Electrons: 4.55 mₑ in the ab plane and 260 along c, with a harmonic mean of 6.77. Their density-of-states mass, with all bands and valleys, is 17.1 mₑ. At the edge's own wavevector, the next band of its spin lies 0.01 eV higher. Among the states within 0.1 eV of the edge, that vertical distance falls to zero.", "The magnetic cell is twice as large as the crystal's primitive cell. That folds the bands, so the next band can be the same one, brought from another wavevector.", "The remaining notes are on the crystal's structure and ground state.", "In rougher runs, whose k-points may differ, another magnetic order lies only 0.1 meV per Fe above the one that is given, and has a gap in r²SCAN+U that is about 0.3 eV narrower.", "A non-collinear magnetic order, of which none was calculated, is likely to be lower.", "In its magnetic order, a distortion shifts atoms by up to 0.02 Å, which is averaged out in the structure that is given."], "on_the_method": {"known_error": "We have no test on magnets or on bands as narrow as its electrons' and holes', whose masses depend strongly on the functional and the U, and whose real carriers often hop as small polarons."}}, "run_times": {"this_property": ["r²SCAN+U single point with band energies, 16 runs (60 atoms, 96 k-points, spin-polarised): from 1.9 min (bands at 2 k-points) to 14 min (bands at 104 k-points) on 16 vCPUs, summing to 92 min.", "BoltzTraP2, band interpolation and Boltzmann transport (60 atoms, 28 bands, 606 irreducible k-points): 13 s on 4 vCPUs (AMD EPYC).", "Together these used 25 vCPU-hours."]}}